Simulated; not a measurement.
{"formula": "K2AgYBr6", "space_group": "P2_1/c", "property": "orbital make-up of the electronic states", "method": {"name": "r²SCAN+rVV10, with Löwdin's projections of the states", "program": "our DFT code", "known_error": "In our tests on 61 crystals, our DFT code and VASP agreed within 0.05 eV on a centre and 1 point on a share nine times in ten, but another choice of orbitals often changes a share by 10 to 60% of itself, and typically moves a centre by 0.1 eV, or by 0.3 for an early metal's d and 0.7 for a metal's p."}, "notes": ["Our DFT code projects the states on free atoms' orbitals, made orthogonal by Löwdin's method, and our own script averages over energy, so counts and shares are approximate.", "A shell's centre is the mean energy of the middle 80% of its filled states, over all its element's atoms, and its marks are the means around their 10% and 90% points. Its count includes its share of the bonds, so a formally empty shell has one too.", "Energies are from the valence-band top, and states are counted down to −12 eV, or −17 for K 3p, Y 4d and Br 4p. A shell may have gaps between its marks, so its centre is a mean and needn't be a level. Weight in a distant band can pull a mark far out, and the centre too.", "The shares of the highest filled and the lowest empty state are means over any states that are degenerate with them. Those within 0.3 eV can differ, since a flatter band nearby can outweigh that state.", "The rest of the states lies in shells that aren't named, such as most elements' outer s, or in no orbital, as between the atoms. At the lowest empty state it is so large that the named shells are a poor description. Most metals' empty p shells aren't projected on, so their neighbours' counts and shares take in part of that weight.", "The d shell of Y is wide enough to take in part of the neighbours' states, so its weight in the filled states can be too high.", "These states are calculated without spin–orbit coupling, which would split Br 4p.", "The remaining notes are on the crystal's structure and ground state.", "r²SCAN+rVV10 puts Cu's and Ag's filled d levels too high, so such a compound's gap is typically 1 to 2 eV too narrow, and can close."], "structure": {"cell": {"a": 7.346, "b": 7.932, "c": 12.826, "beta": 123.54}, "sites": [["K", "4e", 0.2121, 0.09, 0.7477], ["Ag", "2a", 0, 0, 0], ["Y", "2d", 0.5, 0, 0.5], ["Br", "4e", 0.1358, 0.1861, 0.4481], ["Br", "4e", 0.2701, 0.6975, 0.4488], ["Br", "4e", 0.3602, 0.0232, 0.2498]], "relaxed_in": "r²SCAN+rVV10", "starting_structure": "a calculated one from the Alexandria database"}, "values": {"filled_shells": {"K 3p": {"electrons_per_atom": 6.0, "centre_eV": -12.32, "lower_mark_eV": -12.4, "upper_mark_eV": -12.3}, "Ag 4d": {"electrons_per_atom": 9.9, "centre_eV": -1.8, "lower_mark_eV": -3.1, "upper_mark_eV": -0.3}, "Y 4d": {"electrons_per_atom": 1.7, "centre_eV": null, "lower_mark_eV": null, "upper_mark_eV": -1.1}, "Br 4p": {"electrons_per_atom": 5.5, "centre_eV": -1.82, "lower_mark_eV": -3.1, "upper_mark_eV": -0.7}}, "shares_within_0.3_eV_of_the_valence_band_top_percent": {"Br 4p": 56, "Ag 4d": 39, "Y 4d": 2, "the rest": 2}, "shares_within_0.3_eV_of_the_conduction_band_bottom_percent": {"Y 4d": 58, "Br 4p": 6, "the rest": 35}, "shares_of_the_highest_filled_state_percent": {"Br 4p": 59, "Ag 4d": 39, "the rest": 2}, "shares_of_the_lowest_empty_state_percent": {"Y 4d": 56, "Br 4p": 4, "the rest": 41}}, "ground_state": {"method": "r²SCAN+rVV10", "program": "our DFT code", "energy_above_hull_meV_per_atom": 17, "magnetic_order": "none"}, "notes_on_the_results": {"notes": ["Part of Y 4d lies far down, among the s bands, which pull its lower mark down to −13.5 eV, and can pull its centre too, which comes out at −3.37 eV, so neither is given as a value.", "The highest energy at which K 3p holds most of the states is −12.25 eV, and the next band begins 8.45 eV above that."]}, "run_times": {"this_property": ["Our DFT code, r²SCAN+rVV10 single point with density of states (20 atoms, 48 k-points, 336-point k-mesh for the density of states): 84 s on 16 vCPUs (Intel Xeon)."]}}